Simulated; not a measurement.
{"formula": "CaAg5SbO6", "space_group": "P-31c", "property": "Mössbauer parameters", "of": {"nucleus": "121Sb"}, "method": {"name": "r²SCAN", "program": "dft", "known_error": "In our tests its isomer shifts missed 16 measured ones by 0.5 mm/s on average, and its quadrupole couplings missed 83 measured ones of various elements, three of them Sb's, by 10% in the median."}, "notes": ["The parameters are for atoms at rest. Velocities are for the γ ray of 37.13 keV. The coupling is eQVzz, for the ground level's tabulated quadrupole moment Q of −543 mb (Stone, IAEA, INDC(NDS)-0833, 2021).", "The isomer shift is against InSb, from the density at the nucleus by a straight line that is fitted to the measured shifts of 16 sites. In our tests that line put InSb itself at +0.47 mm/s, and not at zero. How well it ranks similar crystals hasn't been tested.", "Spin–orbit coupling is left out, which can move the gradients at and beside Sb. In our tests it moved some heavy elements' by next to nothing, and Bi's in Bi₂Se₃ by over half.", "The remaining notes are on the crystal's structure and ground state.", "r²SCAN puts Cu's and Ag's filled d levels too high, so such a compound's gap is typically 0.8 to 1.5 eV too narrow, and can close."], "structure": {"cell": {"a": 5.912, "c": 12.333}, "sites": [["Ag", "4e", 0, 0, 0.1196], ["Ag", "6g", 0.5, 0, 0], ["Ca", "2c", "1/3", "2/3", 0.25], ["Sb", "2d", "2/3", "1/3", 0.25], ["O", "12i", 0.0423, 0.3975, 0.6589]], "relaxed_in": "r²SCAN", "starting_structure": "a guess, made by putting other elements into another crystal's structure, and relaxing or resizing it with learned potentials"}, "values": {"sites": {"Sb": {"isomer_shift_mm_per_s": 7.38, "quadrupole_coupling_mm_per_s": 0.05, "Vzz_1e21_V_per_m2": -0.119, "asymmetry": 0, "Vzz_axis": "along c"}}}, "ground_state": {"method": "r²SCAN", "program": "dft", "energy_above_hull_meV_per_atom": 0, "magnetic_order": "none"}, "notes_on_the_results": {"notes": ["By Löwdin's projections, Sb's valence shell holds 1.01 s and 1.79 p electrons, of which the p orbital along the axis of Vzz holds 0.61 electrons, and the two across it 0.59 each on average. These counts move charge from anions to cations, so they compare only between sites with like neighbours, and to about 0.03 electron. In our tests an imbalance of under 0.2 electron followed the gradient poorly. In a few test crystals an s electron was worth about −19 mm/s of shift, and a p electron +1."]}, "run_times": {"this_property": ["r²SCAN single point with electric field gradients (26 atoms, 147 k-points): 7 s on 16 vCPUs (AMD EPYC).", "r²SCAN single point (26 atoms, 147 k-points): 11 s on 16 vCPUs (AMD EPYC).", "Together these used 4.8 vCPU-minutes."]}}